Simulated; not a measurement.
{"series": "Permittivity and gap: perovskite ATiO₃, stress-free", "what_changes": "A", "about": "These values are gathered from the members' own records, and the series may have further members that aren't given here. A pair of members is compared in the methods that have both. The methods disagree on it if two put it in opposite orders, each by more than any stated margin, and it's otherwise too close to tell if one is within that margin. Signs are counted likewise. A percentage is null where the mean size is within the margin. Agreement between methods doesn't show that they're right.", "quantities": [{"quantity": "1000 over the mean static permittivity", "methods_and_checks": [{"for": ["Ba", "Cd", "Pb"], "about": "DFT in VASP at 0 K, in small ordered cells, from structures that the learned potential PET-MAD proposed. Each functional has its own relaxations. A ferroelectric cell's permittivity is that of one frozen domain. So a dopant or strain that makes it more polar can lower it here, and yet raise it at room temperature, by bringing the Curie point nearer. No such permittivity has a check against measurements. Of the checks against measurements that bear on such cells, r²SCAN+rVV10 passed 2 and missed 2, as the members' records say."}, {"for": ["Ca"], "about": "DFT in VASP at 0 K, in small ordered cells, from structures that the learned potential PET-MAD proposed. Each functional has its own relaxations. A ferroelectric cell's permittivity is that of one frozen domain. So a dopant or strain that makes it more polar can lower it here, and yet raise it at room temperature, by bringing the Curie point nearer. No such permittivity has a check against measurements. Of the checks against measurements that bear on such cells, r²SCAN+rVV10 passed 2 and missed 2, as the members' records say. Undoped CaTiO₃'s permittivity in r²SCAN+rVV10 is about 290 to 590 along its axes, against a measured 170 at room temperature (quoted by Železný and others)."}, {"for": ["Sr"], "about": "DFT in VASP at 0 K, in small ordered cells, from structures that the learned potential PET-MAD proposed. Each functional has its own relaxations. A ferroelectric cell's permittivity is that of one frozen domain. So a dopant or strain that makes it more polar can lower it here, and yet raise it at room temperature, by bringing the Curie point nearer. No such permittivity has a check against measurements. Of the checks against measurements that bear on such cells, r²SCAN+rVV10 passed 2 and missed 2, as the members' records say. Undoped SrTiO₃ is slightly ferroelectric here in r²SCAN+rVV10 and PBEsol, but not in the LDA, so a change that undoes this can raise its permittivity. The real crystal isn't polar even when cold, because of its ions' quantum motion, which is left out here."}], "members": [{"member": "Ba", "note": "By formal charges, its ions' shifts give a polarisation in µC/cm² of 23.4 in r²SCAN+rVV10, 22.7 in PBEsol and 17.7 in the LDA. Its own record lists a doubt.", "r²SCAN+rVV10": 20.5, "PBEsol": 17.9, "LDA": 11.2}, {"member": "Ca", "note": "In PBEsol a direction is too flat to resolve, so the value may be as low as 0. Its own record lists a doubt.", "r²SCAN+rVV10": 2.0, "PBEsol": 0.2, "LDA": 5.2}, {"member": "Cd", "note": "By formal charges, its ions' shifts give a polarisation in µC/cm² of 12.7 in r²SCAN+rVV10, 16.7 in PBEsol and 11.6 in the LDA. Its own record lists a doubt.", "r²SCAN+rVV10": 6.0, "PBEsol": 9.0, "LDA": 6.2}, {"member": "Pb", "note": "By formal charges, its ions' shifts give a polarisation in µC/cm² of 61.8 in r²SCAN+rVV10, 65.4 in PBEsol and 51.2 in the LDA. Its own record lists a doubt.", "r²SCAN+rVV10": 14.6, "PBEsol": 16.2, "LDA": 8.0}, {"member": "Sr", "note": "By formal charges, its ions' shifts give a polarisation in µC/cm² of 8.6 in r²SCAN+rVV10, 13.5 in PBEsol and 0 in the LDA. Its own record lists a doubt.", "r²SCAN+rVV10": 1.5, "PBEsol": 3.1, "LDA": 1.5}], "agreement": {"margin": 0.4, "all methods": {"on_each_member's_sign": {"agree": 4, "disagree": 0, "too_close_to_tell": 1}, "on_each_pair's_order": {"agree": 9, "disagree": 1}}, "PBEsol against r²SCAN+rVV10": {"on_each_member's_sign": {"agree": 4, "disagree": 0, "too_close_to_tell": 1}, "on_each_pair's_order": {"agree": 9, "disagree": 1}, "mean_difference": 0.36, "mean_absolute_difference_as_percent_of_the_mean_size": 23.8, "mean_absolute_difference_in_changes_between_members_as_percent_of_their_mean_size": 28.9}, "LDA against r²SCAN+rVV10": {"on_each_member's_sign": {"agree": 5, "disagree": 0}, "on_each_pair's_order": {"agree": 10, "disagree": 0}, "mean_difference": -2.5, "mean_absolute_difference_as_percent_of_the_mean_size": 43.3, "mean_absolute_difference_in_changes_between_members_as_percent_of_their_mean_size": 62.8}}}, {"quantity": "the permittivity between fields of ±1 MV/cm along the most polarisable axis", "methods_and_checks": ["DFT in VASP at 0 K, in small ordered cells, from structures that the learned potential PET-MAD proposed. Each functional has its own relaxations. Of the checks against measurements that bear on such cells, r²SCAN+rVV10 passed none and missed 1, as the members' records say."], "members": [{"member": "Ba", "note": "The field switches it in the LDA. Its own record lists a doubt.", "r²SCAN+rVV10": 53.4, "PBEsol": 66.4, "LDA": 259.0}, {"member": "Ca", "note": "Its own record lists a doubt.", "r²SCAN+rVV10": 191.0, "PBEsol": 208.0, "LDA": 149.0}, {"member": "Cd", "note": "The field switches it in r²SCAN+rVV10 and the LDA. Its own record lists a doubt.", "r²SCAN+rVV10": 242.0, "PBEsol": 240.0, "LDA": 222.0}, {"member": "Pb", "note": "Its own record lists a doubt.", "r²SCAN+rVV10": 89.8, "PBEsol": 81.0, "LDA": 165.0}, {"member": "Sr", "note": "The field switches it in r²SCAN+rVV10 and PBEsol. Its own record lists a doubt.", "r²SCAN+rVV10": 239.0, "PBEsol": 267.0, "LDA": 195.0}], "agreement": {"margin": 6.7, "all methods": {"on_each_member's_sign": {"agree": 5, "disagree": 0}, "on_each_pair's_order": {"agree": 4, "disagree": 6}}, "PBEsol against r²SCAN+rVV10": {"on_each_member's_sign": {"agree": 5, "disagree": 0}, "on_each_pair's_order": {"agree": 9, "disagree": 0, "too_close_to_tell": 1}, "mean_difference": 9.44, "mean_absolute_difference_as_percent_of_the_mean_size": 8.4, "mean_absolute_difference_in_changes_between_members_as_percent_of_their_mean_size": 17.6}, "LDA against r²SCAN+rVV10": {"on_each_member's_sign": {"agree": 5, "disagree": 0}, "on_each_pair's_order": {"agree": 4, "disagree": 5, "too_close_to_tell": 1}, "mean_difference": 35.0, "mean_absolute_difference_as_percent_of_the_mean_size": 47.4, "mean_absolute_difference_in_changes_between_members_as_percent_of_their_mean_size": 117.1}}}, {"quantity": "the gap, in eV", "methods_and_checks": ["DFT in VASP at 0 K, in small ordered cells, from structures that the learned potential PET-MAD proposed. Each functional has its own relaxations, but for the hybrids and any G₀W₀, which are on the r²SCAN+rVV10 structures. Of the checks against measurements that bear on such cells, HSE06 passed 1 and missed none, as the members' records say."], "members": [{"member": "Ba", "note": "Its own record lists a doubt.", "r²SCAN+rVV10": 2.75, "PBEsol": 2.32, "LDA": 2.13, "HSE06": 3.87, "dielectric-dependent hybrid": 3.88, "G₀W₀": 4.3}, {"member": "Ca", "note": "Its own record lists a doubt.", "r²SCAN+rVV10": 2.84, "PBEsol": 2.43, "LDA": 2.42, "HSE06": 3.97, "dielectric-dependent hybrid": 3.86}, {"member": "Cd", "note": "Its own record lists a doubt.", "r²SCAN+rVV10": 2.78, "PBEsol": 2.44, "LDA": 2.35, "HSE06": 3.96, "dielectric-dependent hybrid": 3.68}, {"member": "Pb", "note": "Its own record lists a doubt.", "r²SCAN+rVV10": 2.06, "PBEsol": 1.7, "LDA": 1.53, "HSE06": 2.97, "dielectric-dependent hybrid": 2.84}, {"member": "Sr", "note": "Its own record lists a doubt.", "r²SCAN+rVV10": 2.38, "PBEsol": 2.12, "LDA": 1.98, "HSE06": 3.49, "dielectric-dependent hybrid": 3.42}], "agreement": {"margin": 0.02, "all methods": {"on_each_member's_sign": {"agree": 5, "disagree": 0}, "on_each_pair's_order": {"agree": 7, "disagree": 1, "too_close_to_tell": 2}}, "PBEsol against r²SCAN+rVV10": {"on_each_member's_sign": {"agree": 5, "disagree": 0}, "on_each_pair's_order": {"agree": 9, "disagree": 0, "too_close_to_tell": 1}, "mean_difference": -0.36, "mean_absolute_difference_as_percent_of_the_mean_size": 14.1, "mean_absolute_difference_in_changes_between_members_as_percent_of_their_mean_size": 20.9}, "LDA against r²SCAN+rVV10": {"on_each_member's_sign": {"agree": 5, "disagree": 0}, "on_each_pair's_order": {"agree": 10, "disagree": 0}, "mean_difference": -0.48, "mean_absolute_difference_as_percent_of_the_mean_size": 18.7, "mean_absolute_difference_in_changes_between_members_as_percent_of_their_mean_size": 28.1}, "HSE06 against r²SCAN+rVV10": {"on_each_member's_sign": {"agree": 5, "disagree": 0}, "on_each_pair's_order": {"agree": 9, "disagree": 0, "too_close_to_tell": 1}, "mean_difference": 1.09, "mean_absolute_difference_as_percent_of_the_mean_size": 42.5, "mean_absolute_difference_in_changes_between_members_as_percent_of_their_mean_size": 28.6}, "dielectric-dependent hybrid against r²SCAN+rVV10": {"on_each_member's_sign": {"agree": 5, "disagree": 0}, "on_each_pair's_order": {"agree": 8, "disagree": 1, "too_close_to_tell": 1}, "mean_difference": 0.974, "mean_absolute_difference_as_percent_of_the_mean_size": 38.0, "mean_absolute_difference_in_changes_between_members_as_percent_of_their_mean_size": 42.9}}}]}